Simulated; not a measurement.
{"formula": "ZnGa2Se4", "space_group": "I-4", "property": "point defect", "of": {"defect": "Zn on Ga's site", "site": ["Ga", "2b", 0, 0, 0.5]}, "method": {"name": "HSE06 supercell at one k-point, with the atoms held where r²SCAN left them after a search in PBEsol, and corrected for its size", "program": "VASP 6.6.1, with our DFT code for the band gap and the permittivities, and pydefect 0.10.1 for the correction", "known_error": "This sort of defect wasn't checked systematically, but donors' levels deeper than 0.1 eV were 0.3 eV from measured ones on average, and anion vacancies' 0.5 eV; it binds localised holes less deeply than our study in r²SCAN, by up to 2 eV in the widest gaps."}, "notes": ["Charges from +1 to −1 were calculated, in a supercell of 56 atoms whose images lie 11.1 Å apart. There, at one mean-value k-point, away from Γ, VASP relaxed nine defect structures with PBEsol, and then, with r²SCAN, the best at each charge that the defect held. A relaxation stops, often at its first step in the second functional, once it is predicted to gain under 4 meV more in the first or 8 meV in the second, and that gain is counted. One that runs out of steps may have up to 50 meV left. The size correction (after Kumagai and Oba) uses a static permittivity of 9.6 to 10.1 by axis. Of two sites it is on the one that is lowest at a charge of −1, by 0.01 eV in PBEsol. Its other charges were started only there, and on another site its levels may differ.", "Only the nearest neighbours are listed, so longer bonds may be left out.", "The remaining notes are on the crystal's structure and ground state.", "The gap in r²SCAN is typically 20 to 30% too narrow, by our tests."], "caution": "Some of these results are doubtful; see the notes after them.", "values": {"host_band_gap_eV": 2.52, "stable_charges": [0, -1], "further_charges_may_be_stable": true, "transition_levels": [{"charges": "0/-1", "above_valence_band_eV": null, "below_conduction_band_eV": null}]}, "structure": {"cell": {"a": 5.569, "c": 10.929}, "sites": [["Zn", "2a", 0, 0, 0], ["Ga", "2b", 0, 0, 0.5], ["Ga", "2c", 0, 0.5, 0.25], ["Se", "8g", 0.2362, 0.257, 0.6322]], "relaxed_in": "r²SCAN", "starting_structure": "a calculated one from the Materials Project"}, "ground_state": {"method": "r²SCAN", "program": "our DFT code", "energy_above_hull_meV_per_atom": 0, "magnetic_order": "none"}, "notes_on_the_results": {"notes": ["VASP then ran HSE06 on two of the defect's structures and on the perfect cell, with the atoms held. Those are the states that were stable in r²SCAN or might become so, and the hybrid hasn't tested any other charge. The valence-band top is the perfect cell's highest level, moved by r²SCAN's step from its k-point to the true top, and the gap of 2.5 eV is HSE06's by our DFT code.", "As the Fermi level rises through the gap, the defect's charge goes from 0 to −1. (0/−1) isn't settled: at a charge of 0, the study in r²SCAN, with self-interaction taken out, traps its hole, and the hybrid binds it less than that study does, and by under 0.6 eV if at all, on a structure from that study. It isn't known whether the defect can turn positive.", "Counting from the valence-band top, the study from r²SCAN's energies, in the same gap, has (0/−1) at 0.49 eV. That study's energy at a charge of 0 isn't plain r²SCAN's, whose self-interaction tends to spread a carrier. The trapped hole's energy is taken from its orbital, as calculated in the same structure without that carrier.", "At a charge of −1, it has 4 Se at 2.43 Å, where Ga had 4 Se at 2.42 Å.", "With self-interaction taken out, the study in r²SCAN traps a hole 0.49 eV from the valence-band top, at a charge of 0. Methods can differ by half an eV or more on such a carrier, even on one structure.", "These further numbers aren't settled. A state at a charge of 0 isn't counted, since a carrier is bound less than in r²SCAN with its self-interaction taken out. If it is counted, then by HSE06's own states, at 0 and −1, (0/−1) lies 0.27 eV above the valence-band top.", "No starting structure put a second hole into the first one's distortion, so a state with two may lie lower than any here, which would deepen its level or add one.", "HSE06 often makes so wide a gap too narrow, by a few tenths of an eV or, in the widest, by over 2 eV, so levels may lie further from one edge or both than is given, and one just inside the true gap may be missed."]}, "run_times": {"this_property": ["Our DFT code, r²SCAN single point (7 atoms, 4×4×4 k-mesh): 7 s on 4 vCPUs (AMD EPYC).", "Our DFT code, HSE06 single point with band energies (7 atoms, 4×4×4 k-mesh, bands at 2 k-points): 37 s on 16 vCPUs (AMD EPYC).", "Our DFT code, r²SCAN single point with band energies (7 atoms, 128 k-points, bands at 4 k-points): 13 s on 4 vCPUs (AMD EPYC).", "Our DFT code, r²SCAN DFPT Γ-point phonons, permittivity and Born charges with their ground state (7 atoms, 5×5×5 k-mesh, further k-points of its own for the field's response): 41 s on 16 vCPUs (AMD EPYC).", "pydefect, finite-size charge corrections, 12 runs: 1 to 4 s each on 4 vCPUs (AMD EPYC), summing to 27 s.", "Its runs, timed or not, include those on the perfect crystal, and the semilocal search for the defect's structures."]}}